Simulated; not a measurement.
{"formula": "ZrMnAs", "space_group": "I4/mmm", "property": "plasma frequency and Fermi velocity", "method": {"name": "r²SCAN", "program": "The DFT code and BoltzTraP2 26.3.1", "known_error": "In our tests on 28 metals, its plasma frequencies missed the measured ones by 13% in the median and were mostly too high, most of all in the magnets Fe and FeSn, at 1.7 and 2.6 times the measured."}, "notes": ["BoltzTraP2 interpolated the bands from 670 irreducible k-points. The sums over the Fermi surface are at 300 K, without spin–orbit coupling. The plasma frequency is Drude's, unscreened. All electrons are taken to have one mean free path λ, which isn't calculated. Correlations that make electrons heavier are left out.", "These are the figures of the magnetic order that is given, and can change much with that order.", "The remaining notes are on the crystal's structure and ground state.", "r²SCAN can give a metal moments that are too large, or that the real one lacks, and can choose the wrong order.", "r²SCAN's large moments on Mn made several metals' volumes over 5% too large in our tests."], "caution": "The crystal's structure or ground state is in some doubt; see the notes after the results.", "structure": {"cell": {"a": 3.831, "c": 13.902}, "sites": [["Zr", "4e", 0, 0, 0.1704], ["Mn", "4c", 0, 0.5, 0], ["As", "4e", 0, 0, 0.3695]], "relaxed_in": "r²SCAN", "starting_structure": "a calculated one from the Alexandria database"}, "values": {"plasma_frequency_eV": 2.49, "rms_fermi_velocity_1e5_m_per_s": 3.14, "resistivity_times_mean_free_path_1e-16_ohm_m2": 26.6, "lowest_plasma_frequency_eV": 2.44, "highest_plasma_frequency_eV": 2.58, "resistivity_times_mean_free_path_along_best_axis_1e-16_ohm_m2": 24.0, "resistivity_times_mean_free_path_along_worst_axis_1e-16_ohm_m2": 28.1}, "ground_state": {"method": "r²SCAN", "program": "dft", "energy_above_hull_meV_per_atom": 30, "magnetic_order": "antiferromagnetic"}, "notes_on_the_results": {"notes": ["The plasma frequency is 2.44 eV in the ab plane and 2.58 along c, with a root mean square of 2.49. On their own k-mesh, these sums have 0.41 states per eV and atom at the Fermi level.", "The resistivity times λ is 28.1 × 10⁻¹⁶ Ω m² in the ab plane and 24.0 along c, with a harmonic mean of 26.6.", "The remaining notes are on the crystal's structure and ground state.", "Another structure of this formula, one built by analogy with a form of ZrNiAs, in space group Pnma, lies 9 meV per atom below the crystal."]}, "run_times": {"this_property": ["r²SCAN single point with band energies, 8 runs (12 atoms, 512 k-points, spin-polarised): from 16 s (bands at 335 k-points) to 60 s (bands at 320 k-points) on 16 vCPUs, summing to 4.3 min.", "BoltzTraP2, band interpolation and Boltzmann transport, 4 runs (12 atoms, 16 bands): from 3 s (56 irreducible k-points) to 6 s (670 irreducible k-points) on 4 vCPUs (Intel Xeon), summing to 16 s.", "Together these used 70 vCPU-minutes."]}}